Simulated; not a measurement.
{"formula": "ZrRu2", "space_group": "Fd-3m", "property": "plasma frequency and Fermi velocity", "method": {"name": "r²SCAN", "program": "The DFT code and BoltzTraP2 26.3.1", "known_error": "In our tests on 28 metals, its plasma frequencies missed the measured ones by 13% in the median and were mostly too high, most of all in the magnets Fe and FeSn, at 1.7 and 2.6 times the measured."}, "notes": ["BoltzTraP2 interpolated the bands from 826 irreducible k-points. The sums over the Fermi surface are at 300 K, without spin–orbit coupling, averaged over magnetic domains. The plasma frequency is Drude's, unscreened. All electrons are taken to have one mean free path λ, which isn't calculated. Correlations that make electrons heavier are left out.", "These are the figures of the magnetic order that is given, and can change much with that order."], "caution": "The crystal's structure or ground state is in some doubt; see the notes after the results.", "structure": {"origin_choice": 2, "cell": {"a": 7.326}, "sites": [["Zr", "8a", 0.125, 0.125, 0.125], ["Ru", "16d", 0.5, 0.5, 0.5]], "relaxed_in": "r²SCAN", "starting_structure": "a calculated one from the Open Quantum Materials Database"}, "values": {"plasma_frequency_eV": 2.52, "rms_fermi_velocity_1e5_m_per_s": 1.79, "resistivity_times_mean_free_path_1e-16_ohm_m2": 15.2}, "ground_state": {"method": "r²SCAN", "program": "dft", "energy_above_hull_meV_per_atom": 114, "magnetic_order": "antiferromagnetic", "kind_of_order_is_decided_in_this_method": false}, "notes_on_the_results": {"notes": ["On their own k-mesh, these sums have 1.24 states per eV and atom at the Fermi level.", "The remaining notes are on the crystal's structure and ground state.", "Another structure of this formula, a measured one (COD 1539261) in space group P6_3/mmc, lies 34 meV per atom below the crystal.", "The magnetic order is undecided, since the lowest states are too close to rank with confidence. DFT often gives a metal weak moments that the real one lacks, so this one's may not be real.", "In its magnetic order, a distortion strains the crystal by up to 0.2%, which is averaged out in the structure that is given."]}, "run_times": {"this_property": ["r²SCAN single point with band energies, 8 runs (12 atoms, 512 k-points, spin-polarised): from 20 s (bands at 48 k-points) to 84 s (bands at 320 k-points) on 16 vCPUs (Intel Xeon), summing to 7.1 min.", "BoltzTraP2, band interpolation and Boltzmann transport, 4 runs (12 atoms): from 6 s (30 bands, 290 irreducible k-points) to 11 s (30 bands, 826 irreducible k-points) on 4 vCPUs (AMD EPYC), summing to 36 s.", "Together these used 1.9 vCPU-hours."]}}